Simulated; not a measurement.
{"step": "As–H → bare As + H in a nearby bond", "site": "a dangling bond on As, backed by two Ga", "place": "0.7 Å into the GaAs from interface 1, the upper As-terminated (001) face of GaAs under Al₂O₃", "stack": "Al₂O₃ on As-terminated GaAs(001)", "series": ["H that leaves one passivated site, to end in a nearby bond (at H106, a dangling bond on As, backed by two Ga) in a stack of Al₂O₃ on As-terminated GaAs(001), by the charge", "the step X–H → bare X + H in a nearby bond (X is the site's own atom), at the dangling bonds in a stack of Al₂O₃ on As-terminated GaAs(001)"], "model": "The clean cell has 242 atoms and is 11.3 × 11.3 Å in the plane. It repeats 19 Å of GaAs and 12 Å of amorphous Al₂O₃, with no vacuum. The cell is a periodic stack of 19 Å of GaAs(001), at its own r²SCAN lattice in the plane, and 12 Å of amorphous Al₂O₃, of about 3.1 g/cm³. The channel's two faces have 12 As–Al and 4 As–H bonds, and 4 As–As between their own atoms. The film has just enough oxygen to close every shell. The learned potentials NEP89 and PET-MAD melted the film and cooled it over about 110 ps, with restraints that kept the faces' chosen bonds, the layers and a small dipole, and kept it from crystallising. It was chosen from several such quenches for a clean gap and a weak field in the channel, in r²SCAN. r²SCAN made and undid 24 defects in it, to let it settle, and relaxed its atoms and its period. A real interface has many local structures, and this is only one model. Its faces' As was allowed to bond to the film's metal but not to O, which sets a large dipole. Eight As atoms there are threefold. In HSE06 the film's bands, and probably its defects' levels with them, lie 1.0 eV lower against the channel than on a cation-terminated (001) face, and the barrier for electrons is 0.4 eV in place of 1.4. Measured barriers are nearer the latter.", "method": "Plane-wave PAW DFT in our DFT code, with waves that fade out about a cutoff of 510 eV and end at 561, the one k-point (¼, ¼, ¼) and 0.01 eV of Gaussian smearing. A model of springs sketched routes for this step, with its possible partners and the sides from which they meet. A learned potential followed those, and proposed 4 routes. The meta-GGA r²SCAN took a single point at each one's top, and relaxed the ends of each, with all atoms free in a fixed lattice. It ran a climbing-image nudged elastic band of five inner images on 1 of them. The screened hybrid HSE06 then relaxed that route's ends and band again. The values in the double range-separated hybrid HISS are single points on HSE06's structures. The values in the GGA RPBE are single points on r²SCAN's structures. The periodic images of each stage's fitted dipole are removed by this study's own model of layered dielectrics. Every functional's start, top and end were solved with a search for lower electronic states. This is one step at one site of one model, and another mechanism can be lower. The energies have no vibrations, tunnelling or temperature.", "known_errors": "Against 10 measured activation energies of H₂'s reaction with dangling bonds and of the H's loss, with zero-point terms, HSE06 was 0.35 eV off on average (16% of their size). That missed our marks, but beat predicting no change between like cases. The others' mean misses were: HISS 0.36 eV (17%), r²SCAN 0.39 eV (18%). At the Si and Ge of a channel, its barriers counted from H₂ in the gas were on average 0.33 eV too low (21%), and its energies to free an H atom 0.48 eV too high (18%). Some of the measured barriers count from H₂ dissolved in the oxide, which could move that first error by 0.1 eV (6%) either way. Those are all in Si, SiGe, SiC or SiO₂, and no other material's, passivant's or step's energy was checked. In 162 cases drawn at random, a wider search from another seed found a top over 0.1 eV lower in r²SCAN for 11, by up to 1.05 eV (65% of its barrier). In 124 cases, VASP's r²SCAN barrier on the same structures differed by 0.01 eV on average (0.9%).", "notes": ["In HSE06 and r²SCAN H243 ends on As85 alone, and not midway in a bond."], "conventions": "The reaction energy is the end's less the start's. Each is this route's own local minimum, with the reactants or the products side by side, and their lowest form can lie well under it. Atoms keep their numbers in the clean stack, but for added ones and the site's own H, which follow those, and z runs across the layers. Each near atom is given in one periodic image, so a bond may cross the cell's edge. An IAO charge is an atom's charge in our DFT code's intrinsic atomic orbitals.", "bonds_in_HSE06": {"broken": ["As85–Ga94", "As101–H243"], "formed": ["As85–H243", "Ga94–As104"]}, "barrier_eV": {"HSE06": 1.66, "HISS": 1.84, "r²SCAN": 1.57, "RPBE": 1.46}, "reverse_barrier_eV": {"HSE06": 0.6, "HISS": 0.71, "r²SCAN": 0.51, "RPBE": 0.44}, "reaction_energy_eV": {"HSE06": 1.06, "HISS": 1.13, "r²SCAN": 1.06, "RPBE": 1.02}, "agreement_of_the_functionals": {"spread_of_the_barrier": "0.38 eV, or 23% of HSE06's barrier", "all_give_the_reaction_energy_one_sign": true}, "paths": {"HSE06": {"distance_along_it_angstrom": [0.0, 0.71, 1.46, 2.39, 3.11, 3.84, 4.55], "uncorrected_energy_eV": [0.0, 0.11, 0.65, 1.33, 1.66, 1.23, 1.08], "lengths_angstrom": {"As85–Ga94": [2.52, 2.54, 2.88, 3.56, 3.73, 3.88, 4.02], "As85–H243": [3.69, 3.26, 2.73, 2.25, 1.75, 1.52, 1.51], "Ga94–As104": [3.88, 3.82, 3.37, 2.78, 2.73, 2.76, 2.75], "Ga94–H243": [3.09, 2.93, 2.78, 2.65, 2.44, 2.45, 2.52], "As101–H243": [1.55, 1.55, 1.53, 1.54, 1.9, 2.7, 3.27]}}, "r²SCAN": {"distance_along_it_angstrom": [0.0, 0.71, 1.51, 2.41, 3.13, 3.89, 4.53], "uncorrected_energy_eV": [0.0, 0.11, 0.73, 1.31, 1.58, 1.19, 1.07], "lengths_angstrom": {"As85–Ga94": [2.52, 2.54, 2.96, 3.6, 3.75, 3.91, 4.01], "As85–H243": [3.69, 3.26, 2.72, 2.24, 1.74, 1.52, 1.51], "Ga94–As104": [3.92, 3.82, 3.31, 2.77, 2.72, 2.76, 2.76], "Ga94–H243": [3.08, 2.95, 2.81, 2.65, 2.46, 2.46, 2.51], "As101–H243": [1.55, 1.55, 1.53, 1.54, 1.92, 2.76, 3.24]}}}, "hydrogen's_vibrations_in_r²SCAN": {"moving_atoms_with_all_others_held": ["H243"], "harmonic_modes_per_cm": {"start": [579, 646, 1927], "top": ["484i", 726, 923], "end": [505, 543, 2163]}, "zero_point_energy_to_add_eV": {"barrier": {"H": -0.093, "D": -0.066}, "reverse_barrier": {"H": -0.097, "D": -0.068}, "reaction_energy": {"H": 0.004, "D": 0.003}}}, "rates": {"about": "Estimates as (kT/h) exp(−barrier/kT), with any zero-point term above, and with no entropy or tunnelling. They are for atoms that already lie as at that end, so the supply of a reactant isn't in them. A barrier under 0.15 eV has none, nor has a path with no top between its ends, or an end that is held or that lies over a dip. The isotope ratio is from the harmonic partition functions of the modes above. An error of 0.1 eV is a factor of 18 at 125 °C, and of 6 at 400 °C.", "forward at 125 °C": {"log10_per_second": {"HSE06": -6.9, "HISS": -9.2, "r²SCAN": -5.8, "RPBE": -4.4}, "spread_in_decades": 4.8, "rate_over_that_with_D_for_every_moving_H": 2.4}, "forward at 400 °C": {"log10_per_second": {"HSE06": 1.4, "HISS": 0.1, "r²SCAN": 2.1, "RPBE": 2.9}, "spread_in_decades": 2.8, "rate_over_that_with_D_for_every_moving_H": 1.8}, "reverse at 125 °C": {"log10_per_second": {"HSE06": 6.6, "HISS": 5.2, "r²SCAN": 7.7, "RPBE": 8.6}, "spread_in_decades": 3.4, "rate_over_that_with_D_for_every_moving_H": 2.6}, "reverse at 400 °C": {"log10_per_second": {"HSE06": 9.4, "HISS": 8.6, "r²SCAN": 10.1, "RPBE": 10.6}, "spread_in_decades": 2.0, "rate_over_that_with_D_for_every_moving_H": 1.9}}, "electrons_in_HSE06": {"gap of GaAs, eV": 1.25, "start": {"iao_charges": {"H243": -0.06, "As101": -0.08, "As85": -0.09, "Ga94": 0.09}}, "top": {"iao_charges": {"H243": 0.05, "As101": -0.35, "As85": -0.1, "Ga94": 0.14}, "localised orbitals over the valence edge of GaAs": [{"eV": -0.22, "spin": "both", "filling": 1.0, "largest_shares": {"As101": 0.23, "As85": 0.11, "H243": 0.07, "As104": 0.04}}]}, "end": {"iao_charges": {"H243": 0.01, "As101": -0.35, "As85": 0.05, "Ga94": 0.12}, "localised orbitals over the valence edge of GaAs": [{"eV": -0.48, "spin": "both", "filling": 1.0, "largest_shares": {"As101": 0.18, "As104": 0.11}}]}}, "ends_in_HSE06": {"start": [{"atom": "H243", "bonds_angstrom": {"As101": 1.553}}, {"atom": "As101", "bonds_angstrom": {"H243": 1.553, "Ga93": 2.47, "Ga94": 2.525}, "bond_angles_degrees": [91.7, 95.4, 102.8]}, {"atom": "As85", "bonds_angstrom": {"Ga77": 2.465, "Ga80": 2.482, "Ga95": 2.49, "Ga94": 2.52}, "bond_angles_degrees": [104.4, 108.1, 108.9, 109.3, 112.0, 113.7]}, {"atom": "Ga94", "bonds_angstrom": {"As102": 2.431, "As86": 2.488, "As85": 2.52, "As101": 2.525}, "bond_angles_degrees": [104.2, 107.0, 107.6, 108.6, 113.5, 116.2]}], "end": [{"atom": "H243", "bonds_angstrom": {"As85": 1.507}}, {"atom": "As101", "bonds_angstrom": {"Ga94": 2.422, "Ga93": 2.441, "Al144": 2.659}, "bond_angles_degrees": [98.6, 104.1, 117.5]}, {"atom": "As85", "bonds_angstrom": {"H243": 1.507, "Ga77": 2.469, "Ga80": 2.474, "Ga95": 2.482}, "bond_angles_degrees": [104.0, 106.0, 106.0, 110.7, 114.3, 114.7]}, {"atom": "Ga94", "bonds_angstrom": {"As101": 2.422, "As86": 2.502, "As102": 2.509, "As104": 2.746}, "bond_angles_degrees": [80.2, 97.5, 103.1, 112.6, 123.4, 137.8]}]}, "near_atoms_in_HSE06_angstrom": {"start": {"H243": [-1.08, -0.7, 1.69], "As85": [0.01, 1.08, -1.36], "As101": [0.01, -1.78, 1.51], "Ga94": [1.51, -0.38, 0.05], "Ga95": [-1.53, 2.51, -0.03], "Ga93": [-1.36, -3.01, -0.14], "Ga77": [-1.34, -0.24, -2.94], "As82": [-2.77, -1.62, -1.56], "As102": [3.11, 0.78, 1.46], "As86": [2.93, -1.72, -1.5], "Al213": [1.68, 2.4, 2.55], "As98": [-3.33, 1.55, 1.38], "Ga80": [1.42, 2.52, -2.81], "Ga90": [-4.23, -0.31, -0.06], "O112": [-1.54, 0.43, 4.38], "Ga91": [4.2, 2.23, -0.14], "Al234": [0.23, 0.26, 4.77], "As104": [2.53, -3.97, 1.1], "O237": [1.24, -1.21, 4.52], "O188": [-1.72, -2.53, 4.05], "Al144": [0.25, -2.68, 4.23], "As84": [-2.73, 4.01, -1.56], "Al134": [-2.58, -1.02, 4.53], "Ga89": [4.42, -3.17, -0.14], "O186": [1.38, -4.01, 4.07]}, "top, those over 0.1 Å from the start": {"H243": [0.0, 0.0, 0.0], "As101": [-0.32, -1.23, 1.42], "Ga94": [1.97, -1.28, 0.65], "Ga93": [-1.35, -2.83, -0.1], "As102": [3.21, 0.68, 1.59], "As104": [2.71, -3.87, 1.11], "Al144": [0.22, -2.71, 4.36], "Ga89": [4.58, -3.16, -0.24]}, "end, those over 0.1 Å from the start": {"H243": [0.75, 0.43, -0.66], "As85": [-0.13, 1.29, -1.53], "As101": [-0.26, -1.54, 1.75], "Ga94": [1.93, -1.32, 0.72], "Ga95": [-1.56, 2.6, 0.02], "Ga93": [-1.33, -2.91, 0.03], "As102": [3.19, 0.67, 1.58], "Ga80": [1.47, 2.64, -2.84], "As104": [2.76, -3.91, 1.09], "O188": [-1.82, -2.58, 4.1], "Al144": [0.24, -2.68, 4.09], "Ga89": [4.6, -3.16, -0.26]}}, "run_times": ["r²SCAN relaxation in our DFT code (242 atoms): 146 s on 16 vCPUs (AMD EPYC).", "r²SCAN single point with a search for lower states in our DFT code, 4 runs (242 atoms): 100 to 184 s each on 32 vCPUs (AMD EPYC).", "sketches of the reaction's routes from a model of springs: 5 s on 2 vCPUs (AMD EPYC).", "searches for saddles and their ends with a learned potential, and not DFT (242 atoms): 40 s on one shared H100.", "r²SCAN single point in our DFT code, 4 runs (242 atoms): 48 to 114 s each on 16 vCPUs (AMD EPYC 9R45, Intel Xeon 6975P-C).", "r²SCAN relaxation of a reaction's end in our DFT code, 8 runs (242 atoms): 162 to 498 s each on 16 vCPUs (AMD EPYC, AMD EPYC 9755, Intel Xeon).", "r²SCAN elastic band in our DFT code (242 atoms): 2,015 s on 32 vCPUs (Intel Xeon).", "HSE06 relaxation in our DFT code (242 atoms): 32 s on one H200.", "HSE06 single point with a search for lower states in our DFT code (242 atoms): 48 s on one H200.", "HSE06 relaxation of a reaction's end in our DFT code (242 atoms): 195 s on 32 vCPUs (AMD EPYC).", "HSE06 relaxation of a reaction's end in our DFT code (242 atoms): 15 s on one H100.", "HSE06 elastic band in our DFT code (242 atoms): 108 s on one H100.", "HSE06 single point with a search for lower states in our DFT code, 3 runs (242 atoms): 46 s each on one H100.", "HISS single point with a search for lower states in our DFT code, 3 runs (242 atoms): 61 to 62 s each on one H100.", "HISS single point with a search for lower states in our DFT code (242 atoms): 74 s on one H200.", "RPBE single point with a search for lower states in our DFT code, 4 runs (242 atoms): 96 to 193 s each on 32 vCPUs (AMD EPYC, AMD EPYC 9755).", "r²SCAN displacements of hydrogen in our DFT code, 3 runs (242 atoms): 278 to 1,001 s each on 16 vCPUs (Intel Xeon)."]}